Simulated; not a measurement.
{"property": "adsorption energy beyond DFT", "adsorbate": "AlMe2Cl", "adsorbate_name": "chlorodimethylaluminium", "adsorbate_formula": "C2H6AlCl", "surface": "a free monolayer of WSe₂", "series": ["Adsorption of the methylaluminium chlorides on a free monolayer of WSe₂, changing the number of Cl", "Adsorption of compounds of Al on a free monolayer of WSe₂, changing the ligands", "Adsorption of AlMe2Cl on layered materials, changing the material"], "definition": "The energy of the slab with one adsorbate, less those of the relaxed clean slab and the free adsorbate, so that a negative one means binding. It has no zero-point, thermal or spin–orbit term.", "slab": "The sheet has the bulk crystal's lattice, and one atom is held so that it can't drift. Its cell has 32 Se and 16 W, and one adsorbate on one side, which is 0.66 per nm².", "structures": "A value beyond DFT is from single points on r²SCAN+rVV10's lattice and structures, and not at its own minimum. The structure with the adsorbate is the lowest found in which it stays whole, from poses that learned potentials proposed. Its Al is near enough to the surface's Se for a long or partial bond.", "methods": {"RPA": "Exact exchange and the RPA's correlation on PBEsol's orbitals, with PAW, cutoffs of 570 eV for the orbitals and 200 eV for the response, and the DFT code's own corrections for that cutoff and for the mesh. It takes the whole slab, without spin, in a cell 18 Å high, with the k-point (0.5, 0.5), and the free adsorbate in a box. rSE adds renormalised single excitations.", "the functionals": "Plane-wave PAW DFT, with a dipole correction and Gaussian smearing of 0.01 eV, extrapolated to none. r²SCAN+rVV10 relaxed the slabs at a cutoff of 570 eV with a shifted 2×2 mesh. rev-vdW-DF2, RPBE-D3, HSE06-D3 and ωB97M-V are self-consistent single points on those structures, at 510 eV (570 for ωB97M-V). D3 is the dftd3 library's, with zero damping for RPBE and Becke–Johnson damping for HSE06. The free adsorbate is in a box, at Γ, relaxed from a conformer that the learned potential OrbMol chose. The DFT code's cutoffs are the middle of a smooth edge, and its single points have its search for lower electronic states. The slab's runs have no spin, and that with the adsorbate was tested for a magnetic state."}, "known_errors": {"beyond DFT": "This sort of face and adsorbate is unchecked against measurements. In 76 adsorptions on covalent faces, mostly weak ones (with a median of 0.4 eV), correcting a cluster to CCSD(T) moved RPA+rSE by 0.03 eV (6%) on average, and the RPA alone lay 0.09 eV (17%) from the result. In tests of convergence alone, a finer mesh or a higher response cutoff moved the RPA by 0.01 eV (1%) on average.", "the functionals": "Against 9 measured energies of hydrocarbons, N₂ and CO on graphite or graphene, r²SCAN+rVV10 passed our check. It missed them by 0.01 eV on average (3% of their mean), and changes between like cases by 0.02 eV (7%). The other methods' errors in the energies were 6% in rev-vdW-DF2 and 6% in RPBE-D3. None of those adsorbates had Al or Cl, so this case counts as unchecked. In 76 adsorptions of molecules on silicon and, less often, its oxide and nitride, mostly weak ones, the mean differences from our values corrected to CCSD(T) were 8% (0.05 eV) for r²SCAN+rVV10, 10% for rev-vdW-DF2, 12% for ωB97M-V, 15% for RPBE-D3 and 17% for HSE06-D3. In 70 random cases, two searches that were at least as thorough as this one differed by over 0.05 eV in five (by up to 1.2 eV, or about 50%), and in a sixth only one of them found a minimum with the molecule whole. So a lower structure is missed in a few per cent or more. In 25 cases, 1.3 to 2 times the area moved the energy by 0.02 eV on average (1%), and 0.19 at most. In 27 cases on nine crystalline faces, a slab half as thick again moved it by 0.01 eV on average (1%) and 0.08 at most, but on rutile TiO₂(110) the thickness moved it by up to 0.3 eV (12%)."}, "notes": ["The energies count from a single molecule, but its vapour can be largely dimers or larger clusters, from which it would bind less strongly."], "adsorption_energy_eV": {"RPA+rSE": -0.56, "RPA": -0.45, "r²SCAN+rVV10": -0.57, "rev-vdW-DF2": -0.52, "RPBE-D3": -0.67, "HSE06-D3": -0.9, "ωB97M-V": -0.65}, "agreement": "All the methods agree on the sign.", "parts_of_RPA+rSE_eV": {"without_correlation": 0.59, "RPA_correlation": -1.04, "single_excitations": -0.11}, "structure": {"about": "In Å, from the slab's nearest atom, with z along the outward normal.", "cell_ang": [[13.2, 0.0, 0.0], [-6.6, 11.431, 0.0], [0.0, 0.0, 24.0]], "adsorbate": ["Al 0.08 0.06 2.90", "C -1.43 1.24 3.23", "H -1.71 1.12 4.28", "H -2.32 1.00 2.64", "H -1.20 2.29 3.07", "C 1.93 0.58 3.23", "H 2.25 1.47 2.69", "H 2.64 -0.22 3.02", "H 2.00 0.81 4.29", "Cl -0.32 -2.03 3.12"], "nearest_atoms_of_the_slab": ["Se 0.00 0.00 0.00", "Se -3.31 -0.01 0.00", "Se 1.65 2.87 0.00", "Se 3.31 -0.01 -0.01", "Se -1.66 2.87 0.00", "Se -1.67 -2.87 0.00", "Se 1.65 -2.87 0.00", "Se 4.95 2.86 -0.01", "Se -4.96 2.86 -0.01", "W -1.66 0.96 -1.66"]}, "run_times": ["the RPA on PBEsol's orbitals, in the DFT code, 2 runs (48 to 58 atoms): 45 to 51 s each on one H200.", "the RPA on PBEsol's orbitals, for the free adsorbate, in the DFT code (10 atoms): 28 s on one H100."]}